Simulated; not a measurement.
{"material": "amorphous Ta₆₉Ti₃₁ oxide", "family": "optical oxide films and glasses", "design": {"base": "Ta", "second": "Ti", "second_percent": 31, "third": null, "third_percent": 0, "fourth": null, "fourth_percent": 0}, "nominal_atomic_percent": {"O": 70.1, "Ta": 20.63, "Ti": 9.27}, "method": "One cell of this glass, which learned potentials quenched from the melt and DFT then relaxed. One cell's values scatter about the glass's. Springs kept the hot anions from pairing. So fast a quench leaves more disorder than a real glass has, and the composition may really crystallise or unmix. VASP then calculated the cells in r²SCAN+rVV10 at one k-point, without spin. A cell counts as relaxed if no force is over 0.15 eV/Å. A learned potential proposes how the ions follow a strain or a field, and directions in which it slides are pinned. That can leave one cell's modulus a fifth too high. The moduli are Voigt's averages, an upper bound. Neighbours are counted within 1.32 times the cation's usual distance to its three nearest anions, and their means are over the cations. The mean bond length averages each kind of bond's median. The formation energy is from the elements' crystals and molecules, whose runs had their own cutoff and k-meshes, with no correction. The electrons' responses are plain r²SCAN's. The spectrum is of independent electrons on a finer mesh, with the empty bands raised by HSE06's shift. Tauc's line is fitted where α is 30,000 to 200,000 per cm, and no gap is given where it ends well below the cells' lowest transitions. The index is at 633 nm, from ε∞ in a finite field, with that spectrum's dispersion.", "check_against_measurements": {"summary": "Against measurements on dense films and bulk glasses of oxides and oxynitrides, this method's mean error, and its root-mean-square error in a change, were: density 1% low and 5% (45 cases); Young's modulus 18% low and 21% (29 cases); index 1% high and 3% (34 cases); dielectric constant κ 3% low and 37% (76 cases); Tauc gap 13% low and 23% (31 cases, and 1 with no value). Over amorphous materials of all sorts, they were 1% high and 2% for 50 bond lengths, and 1% high and 13% for 53 coordination numbers. No formation energy or thermal conductivity was compared.", "properties": {"density": {"bar": "met", "least_change_taken_as_resolved": "12%"}, "Young's modulus": {"bar": "missed, with an error in a change of 21% (23% among films), against a bar of 11% and 64% for predicting no change", "least_change_taken_as_resolved": "26%"}, "refractive index": {"bar": "missed, with an error in a change of 4.1% among films, against a bar of 3.5% and 19% for predicting no change", "least_change_taken_as_resolved": "7%"}, "dielectric constant κ": {"bar": "missed, with an error in a change of 37% (45% among films), against a bar of 15% and 90% for predicting no change", "least_change_taken_as_resolved": "57%"}, "Tauc gap": {"bar": "missed, with an error in a change of 23%, against a bar of 9% and 39% for predicting no change", "least_change_taken_as_resolved": "26%"}, "mean bond length": {"bar": "missed, with an error in a change of 2.7% among films, against a bar of 2% and 22% for predicting no change", "least_change_taken_as_resolved": "4%"}, "mean coordination number": {"bar": "missed, with an error in a change of 13% (15% among films), against a bar of 10% and 69% for predicting no change", "least_change_taken_as_resolved": "17%"}}}, "atoms_in_the_cell": {"O": 68, "Ta": 20, "Ti": 9}, "density_g_per_cm3": 6.678, "youngs_modulus_gpa": 78.354, "mean_coordination": 5.621, "mean_bond_length_angstrom": 1.948, "formation_energy_ev_per_atom": -3.101, "static_dielectric_constant": 25.119, "refractive_index": 2.198, "tauc_gap_ev": 4.268, "bulk_modulus_gpa": 64.27, "shear_modulus_gpa": 30.21, "electronic_dielectric_constant": 4.607, "hse06_gap_between_levels_at_gamma_ev": 4.294, "failures": [], "structure_from_the_learned_potential": {"cubic_cell_side_angstrom": 10.887, "positions_angstrom": {"O": [[5.048, 6.645, 1.304], [6.708, 8.28, 10.723], [9.153, 0.181, 4.523], [5.622, 4.229, 5.224], [4.992, 9.744, 6.221], [9.842, 2.323, 5.933], [7.371, 6.589, 9.093], [4.275, 4.48, 8.178], [5.959, 10.019, 9.161], [10.67, 3.418, 0.706], [2.803, 7.88, 5.107], [6.973, 1.887, 5.025], [5.016, 6.624, 9.735], [8.075, 2.653, 0.131], [10.788, 1.43, 2.742], [2.802, 7.948, 1.484], [3.676, 7.826, 7.535], [9.105, 2.849, 8.633], [6.505, 0.754, 0.688], [4.928, 1.808, 8.729], [5.068, 7.628, 3.998], [6.139, 9.268, 2.074], [8.411, 4.084, 4.702], [1.728, 1.088, 4.894], [4.279, 1.376, 6.165], [8.613, 6.472, 6.239], [7.222, 4.577, 7.453], [0.63, 3.753, 4.142], [9.011, 8.826, 2.969], [7.025, 0.346, 6.949], [7.266, 9.176, 4.721], [7.369, 8.741, 7.236], [9.899, 5.28, 8.254], [7.196, 6.423, 4.005], [4.856, 2.802, 0.407], [9.564, 0.053, 7.398], [8.682, 5.336, 10.74], [10.427, 1.059, 10.352], [5.783, 6.549, 6.545], [9.901, 8.75, 6.02], [3.335, 2.974, 4.185], [7.871, 6.951, 1.568], [0.707, 9.985, 1.384], [0.322, 6.554, 5.418], [5.553, 2.21, 2.953], [1.252, 1.671, 7.543], [2.068, 3.575, 1.889], [9.245, 10.83, 1.368], [1.599, 9.883, 6.52], [8.262, 2.277, 2.57], [9.507, 7.958, 8.615], [10.307, 6.03, 2.673], [2.524, 0.977, 2.18], [6.385, 4.502, 9.799], [3.201, 4.998, 10.692], [3.315, 9.54, 3.294], [6.619, 4.567, 1.473], [0.664, 5.772, 0.188], [3.989, 10.22, 0.369], [2.286, 2.817, 9.929], [1.043, 7.66, 7.496], [2.726, 7.995, 9.904], [8.591, 9.999, 9.847], [3.362, 10.548, 8.087], [0.643, 9.328, 3.918], [0.807, 9.791, 9.357], [2.294, 6.087, 3.358], [10.048, 8.151, 0.356]], "Ta": [[4.075, 3.25, 9.666], [1.719, 2.337, 3.375], [9.921, 6.383, 0.87], [5.321, 0.235, 7.678], [9.586, 1.962, 0.99], [10.334, 10.019, 10.606], [10.225, 1.738, 7.589], [7.707, 8.507, 9.041], [5.087, 2.546, 4.75], [4.61, 7.989, 5.924], [2.619, 10.064, 1.699], [2.272, 8.905, 8.373], [6.6, 6.124, 0.239], [7.294, 5.323, 5.505], [8.357, 9.934, 6.079], [10.154, 10.348, 3.029], [5.85, 10.012, 0.331], [6.51, 2.712, 1.379], [10.141, 6.825, 7.261], [7.233, 8.1, 3.11]], "Ti": [[3.398, 7.583, 3.229], [0.679, 5.539, 3.906], [8.569, 2.262, 4.446], [2.384, 0.701, 6.506], [5.685, 5.598, 8.267], [0.934, 8.491, 5.493], [3.595, 6.747, 0.091], [8.318, 4.439, 9.011], [1.522, 4.054, 0.305]]}}, "structure_relaxed_by_dft": {"cubic_cell_side_angstrom": 10.851, "positions_angstrom": {"O": [[4.956, 6.69, 1.359], [6.64, 8.218, 10.682], [9.158, 0.173, 4.523], [5.631, 4.217, 5.137], [4.964, 9.783, 6.169], [9.79, 2.211, 6.044], [7.304, 6.527, 9.074], [4.214, 4.497, 8.105], [5.942, 9.956, 9.098], [10.641, 3.368, 0.606], [2.852, 7.847, 5.064], [7.004, 1.901, 5.022], [4.955, 6.625, 9.732], [8.017, 2.724, 0.114], [10.745, 1.448, 2.73], [2.696, 7.939, 1.487], [3.742, 7.839, 7.527], [8.947, 2.822, 8.591], [6.531, 0.781, 0.667], [4.987, 1.841, 8.715], [5.13, 7.632, 3.956], [6.148, 9.278, 2.055], [8.478, 4.077, 4.735], [1.709, 1.105, 4.903], [4.259, 1.417, 6.18], [8.593, 6.454, 6.248], [7.123, 4.567, 7.437], [0.622, 3.734, 4.195], [8.994, 8.821, 2.94], [7.038, 0.349, 6.931], [7.253, 9.168, 4.697], [7.346, 8.693, 7.182], [9.836, 5.228, 8.26], [7.228, 6.386, 3.992], [4.817, 2.759, 0.461], [9.543, 10.794, 7.462], [8.587, 5.302, 10.72], [10.264, 1.061, 10.151], [5.768, 6.526, 6.476], [9.919, 8.71, 5.977], [3.345, 2.964, 4.144], [7.829, 6.939, 1.556], [0.698, 10.0, 1.329], [0.347, 6.522, 5.387], [5.549, 2.08, 2.96], [1.235, 1.651, 7.58], [1.996, 3.614, 1.903], [9.242, 10.817, 1.326], [1.633, 9.841, 6.487], [8.254, 2.287, 2.557], [9.472, 7.919, 8.587], [10.278, 5.972, 2.653], [2.511, 0.981, 2.179], [6.209, 4.482, 9.782], [3.218, 4.975, 10.683], [3.398, 9.509, 3.249], [6.511, 4.57, 1.504], [0.654, 5.746, 0.137], [4.0, 10.174, 0.354], [2.339, 2.81, 9.898], [1.068, 7.625, 7.457], [2.659, 7.95, 9.868], [8.486, 9.913, 9.891], [3.373, 10.54, 8.083], [0.703, 9.302, 3.853], [0.819, 9.775, 9.306], [2.319, 6.061, 3.329], [10.026, 8.106, 0.346]], "Ta": [[4.136, 3.291, 9.656], [1.708, 2.329, 3.373], [9.872, 6.333, 0.857], [5.311, 0.27, 7.655], [9.515, 1.956, 0.945], [10.288, 9.963, 10.55], [10.166, 1.643, 7.731], [7.654, 8.446, 9.0], [5.087, 2.515, 4.731], [4.628, 8.012, 5.872], [2.629, 10.03, 1.68], [2.285, 8.884, 8.324], [6.526, 6.105, 0.263], [7.282, 5.29, 5.494], [8.348, 9.925, 6.069], [10.151, 10.314, 3.007], [5.872, 9.991, 0.305], [6.483, 2.692, 1.407], [10.129, 6.76, 7.254], [7.194, 8.08, 3.111]], "Ti": [[3.447, 7.537, 3.167], [0.703, 5.499, 3.886], [8.613, 2.259, 4.474], [2.365, 0.724, 6.519], [5.584, 5.639, 8.207], [0.917, 8.456, 5.457], [3.528, 6.744, 0.107], [8.218, 4.405, 8.988], [1.53, 4.033, 0.272]]}}, "run_times": ["melt and quench on the learned potential PET-MAD-S 1.6, 3 runs (97 atoms): 3,401 to 7,222 s each on 4 vCPUs (AMD EPYC, Intel Xeon).", "r²SCAN+rVV10 relaxation in VASP, 6 runs (97 atoms): 740 to 2,832 s each on 16 vCPUs (AMD EPYC, Intel Xeon).", "r²SCAN response to a field in VASP, 4 runs (97 atoms): 2,184 to 2,732 s each on 16 vCPUs (AMD EPYC).", "r²SCAN response to a field in VASP (again, by damped steps, as the Born charges had missed their sum rule) (97 atoms): 1,974 s on 16 vCPUs (Intel Xeon).", "r²SCAN+rVV10 force constants in VASP, 4 runs (97 atoms): 536 to 880 s each on 16 vCPUs (AMD EPYC, Intel Xeon).", "r²SCAN+rVV10 elastic constants in VASP, 5 runs (97 atoms): 942 to 1,656 s each on 16 vCPUs (AMD EPYC, Intel Xeon).", "HSE06 levels in VASP, 4 runs (97 atoms): 208 to 410 s each on 16 vCPUs (AMD EPYC, Intel Xeon).", "r²SCAN optical spectrum in VASP, 4 runs (97 atoms): 581 to 1,254 s each on 16 vCPUs (AMD EPYC).", "melt and quench on the learned potential PET-MAD-S 1.6 (with VASP's single points, to correct its pressure), 3 runs (97 atoms): 4,933 to 11,168 s each on 4 vCPUs (AMD EPYC).", "r²SCAN+rVV10 elastic constants in VASP, with no result: 1,312 s on 16 vCPUs (AMD EPYC)."]}